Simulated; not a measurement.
{"formula": "Rb3NaNi2Cl9", "space_group": "P-3m1", "property": "magnetic ground state among collinear orders", "method": {"name": "r²SCAN+U+rVV10 (U = 2.4 eV on Ni)", "program": "dft", "known_error": "On oxides and halides with a U in our tests, it told rightly whether a magnet has a net moment or is an antiferromagnet in 158 of 184, missed measured ordered moments by 0.3 μB on average, and gave an order to 10 of 11 that really have none. Its competing phases and elements may have used any of our builds. Put on one zero, their energies agreed within 0.13 meV per atom in nine of ten, but about one magnetic run in fifty ended in another state."}, "notes": ["The moments are spins alone, and a site's is that within a sphere whose radius is about 0.4 of its atom's shortest bond.", "A label such as Cl1 counts that element's sites, in the structure's order.", "The polarisation is averaged over about 0.1 eV."], "caution": "Some of these results are doubtful; see the notes after them.", "values": {"magnetic_order": "ferromagnetic", "kind_of_order_is_decided_in_this_method": false, "net_moment_μB_per_formula_unit": 3.0, "magnetisation_T": 0.097, "site_moments_μB": {"Ni": 1.53, "Cl1": -0.03}, "spin_polarisation_at_fermi_level_percent": 80, "whole_band_gap_of_the_insulating_spin_eV": 2.3, "list_of_orders": [{"order": "parallel spins", "energy_meV_per_magnetic_atom": 0}, {"order": "spins opposed in none of the Ni–Ni pairs at 4.92 Å and all at 7.06 Å", "energy_meV_per_magnetic_atom": 4.1}, {"order": "spins opposed in 1/6 of the Ni–Ni pairs at 4.92 Å and 1/3 at 7.06 Å", "energy_meV_per_magnetic_atom": 19.0}, {"order": "spins opposed in 1/3 of the Ni–Ni pairs at 4.92 Å and 1/3 at 7.06 Å", "energy_meV_per_magnetic_atom": 33}, {"order": "spins opposed in all of the Ni–Ni pairs at 4.92 Å and all at 7.06 Å", "energy_meV_per_magnetic_atom": 57}]}, "structure": {"cell": {"a": 6.955, "c": 8.646}, "sites": [["Rb", "1a", 0, 0, 0], ["Rb", "2d", "1/3", "2/3", 0.337], ["Na", "1b", 0, 0, 0.5], ["Ni", "2d", "1/3", "2/3", 0.8357], ["Cl", "3e", 0.5, 0, 0], ["Cl", "6i", 0.1749, 0.8251, 0.6856]], "relaxed_in": "r²SCAN+U+rVV10 (U = 2.4 eV on Ni)", "starting_structure": "a calculated one from the Alexandria database"}, "ground_state": {"method": "r²SCAN+U+rVV10", "program": "dft", "energy_above_hull_meV_per_atom": 65}, "notes_on_the_results": {"notes": ["By their coarse meshes of k-points, the list's energies can be several meV off.", "The magnetic order is undecided, since the lowest states are too close to rank with confidence. One of them has opposed spins and no net moment, and the values are for another. The pairs that Cl bridges at over 140° are Ni–Cl–Ni at 4.92 Å (180°).", "This is the lowest state found from ten collinear starts. The list's distances and energies, per Ni, are from rougher runs with fewer k-points, on the structure relaxed from parallel spins. With the full k-points, and relaxed only where that promised a gain, the best other state lies 3.1 meV per Ni higher. The list leaves out further states, from +33 up.", "The electrons with a U may settle in several states, and this is the lowest that a search found in this cell.", "The ground state's Fermi level lies about 0.2 eV below a gap of about 2.0 eV, with 1 hole between them for every 15 atoms. It is a half-metal, with its gap in the minority spin. The polarisation's average reaches an edge of that gap, so the polarisation isn't a half-metal's 100% in the other spin, and the crystal may only be near one.", "The crystal comes out as a metal with its U, which suits insulators: a U favours moments, and an order of charges or orbitals that would open a gap can be missed."]}}